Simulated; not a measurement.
{"formula": "NbRuGe", "space_group": "P-62m", "property": "Bader charges", "method": {"name": "r²SCAN, with Bader's analysis of the density", "program": "our DFT code", "known_error": "In our tests on over 100 crystals, our DFT code's and VASP's mean charges of an element differed by 0.01 e in the median, and by about 0.3 e at most, in perchlorates, where our DFT code's match a calculation with all the electrons."}, "notes": ["Sites are numbered by element in the order of the structure's list, and are given only where an element's atoms differ by 0.05 e or more.", "A Bader charge is not an oxidation state: in a salt it's usually smaller, and in an alloy it also counts how the atoms share the space.", "Our own script averages the atoms' charges, and gives any maximum of the density on a bond between two like atoms of a non-metal or metalloid to those atoms.", "Electrons between the atoms, as in an electride, count as an atom's unless the density has a maximum there."], "structure": {"cell": {"a": 6.475, "c": 3.818}, "sites": [["Nb", "3f", 0.421, 0, 0], ["Ru", "3g", 0.754, 0, 0.5], ["Ge", "1a", 0, 0, 0], ["Ge", "2d", "1/3", "2/3", 0.5]], "relaxed_in": "r²SCAN", "starting_structure": "a calculated one from the Alexandria database"}, "values": {"mean_charges_e": {"Nb": 1.23, "Ru": -0.66, "Ge": -0.57}, "charges_of_unlike_sites_e": {"Ge1": -0.2, "Ge2": -0.76}, "mean_basin_volumes_Å3": {"Nb": 14.1, "Ru": 16.9, "Ge": 15.1}}, "ground_state": {"method": "r²SCAN", "program": "our DFT code", "energy_above_hull_meV_per_atom": 24, "magnetic_order": "none"}, "notes_on_the_results": {"notes": ["The remaining notes are on the crystal's structure and ground state.", "The crystal lies 24 meV per atom above another structure of this formula, one built by analogy with a form of NbRuSi, in space group Ima2."]}, "run_times": {"this_property": ["Our DFT code, r²SCAN single point with Bader charges (9 atoms, 832 k-points): 67 s on 4 vCPUs (Intel Xeon)."]}}